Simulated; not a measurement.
{"formula": "RbLuBeS3", "space_group": "Cmcm", "property": "effective masses", "method": {"name": "r²SCAN without spin–orbit coupling or phonons, as the bare bands' conductivity masses, averaged over each edge's carriers at 300 K", "program": "The DFT code and BoltzTraP2 26.3.1", "known_error": "In our tests against HSE06 with spin–orbit coupling, r²SCAN's mean masses were 8% off for the electrons of 12 semiconductors and 13% off for the holes of nine, which were mostly too light."}, "notes": ["A carrier's mass is the harmonic mean over directions.", "The distance to the next band is the least at one k-point, among the states within 0.1 eV of the edge.", "Coordinates of k are in the reciprocal axes of the conventional cell.", "The remaining notes are on the crystal's structure and ground state.", "The gap in r²SCAN is typically 20 to 30% too narrow, by our tests."], "values": {"electron_mass_mₑ": 0.6, "electron_masses_by_direction_mₑ": {"along a": 0.3, "along b": 1.2, "along c": 1.2}, "electron_density_of_states_mass_mₑ": 0.73, "effective_density_of_conduction_states_at_300_K_per_cm3": 1.6e+19, "conduction_bottom_at": "zone-boundary point k = (0, 1, 0)", "distance_to_the_next_conduction_band_eV": 0.41, "hole_mass_mₑ": 0.82, "hole_masses_by_direction_mₑ": {"along a": 0.31, "along c": 3.5, "along b": 8.2}, "hole_density_of_states_mass_mₑ": 1.7, "effective_density_of_valence_states_at_300_K_per_cm3": 5.4e+19, "valence_top_at": "Γ", "distance_to_the_next_valence_band_eV": 0.0}, "structure": {"cell": {"a": 3.814, "b": 14.69, "c": 10.199}, "sites": [["Rb", "4c", 0, 0.2611, 0.25], ["Lu", "4a", 0, 0, 0], ["Be", "4c", 0, 0.5403, 0.25], ["S", "4c", 0, 0.9509, 0.25], ["S", "8f", 0, 0.3855, 0.5759]], "relaxed_in": "r²SCAN", "starting_structure": "a calculated one from the Open Quantum Materials Database"}, "ground_state": {"method": "r²SCAN", "program": "dft", "energy_above_hull_meV_per_atom": 19, "magnetic_order": "none"}, "run_times": {"this_property": ["r²SCAN single point with band energies (12 atoms, 48 k-points, bands at 48 k-points): 17 s on 4 vCPUs (Intel Xeon).", "r²SCAN single point with band energies, 5 runs (12 atoms, 48 k-points): from 9 s (bands at 173 k-points) to 44 s (bands at 320 k-points) on 16 vCPUs, summing to 1.7 min.", "BoltzTraP2, band interpolation and Boltzmann transport (12 atoms, 6 bands, 694 irreducible k-points): 15 s on 4 vCPUs (AMD EPYC).", "Together these used 30 vCPU-minutes."]}}